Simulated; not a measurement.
{"formula": "Li6Mn5O10", "space_group": "Cm", "property": "orbital make-up of the electronic states", "method": {"name": "r²SCAN+U (U = 1.7 eV on Mn), with Löwdin's projections of the states", "program": "our DFT code", "known_error": "In our tests on eleven compounds of Cr to Ni, VASP's U, which acts on other orbitals than our DFT code's, gave the d states 1 to 9 points more of the valence edge, in one made the lowest empty state another band's, and moved the d states' centre up by up to 0.4 eV and the anion's p down by up to 0.6 in the five where those were compared, while another choice of orbitals often changes a share by 10 to 60% of itself."}, "notes": ["Our DFT code projects the states on free atoms' orbitals, made orthogonal by Löwdin's method, and our own script averages over energy, so counts and shares are approximate.", "A shell's centre is the mean energy of the middle 80% of its filled states, over all its element's atoms, and its marks are the means around their 10% and 90% points. Its count includes its share of the bonds, so a formally empty shell has one too.", "What a shell has below the lowest energy that is counted, as in the 2s bands of N, O and F, is left out, so its count can be short.", "Energies are from the valence-band top, and states are counted down to −12 eV. A shell may have gaps between its marks, so its centre is a mean and needn't be a level. Weight in a distant band can pull a mark far out, and the centre too.", "The U lowers the filled states of the shell that it acts on and raises the empty ones, so these figures depend on its size.", "The shares of the highest filled and the lowest empty state are means over any states that are degenerate with them. Those within 0.3 eV can differ, since a flatter band nearby can outweigh that state.", "The rest of the states lies in shells that aren't named, such as most elements' outer s, or in no orbital, as between the atoms. Most metals' empty p shells aren't projected on, so their neighbours' counts and shares take in part of that weight.", "The remaining notes are on the crystal's structure and ground state.", "In our tests on oxides, the gap in r²SCAN with a U missed measured ones by 0.5 eV on average, and was about as often too wide as too narrow.", "r²SCAN+U can choose the wrong magnetic order, or give one to a crystal that really has none."], "caution": "The crystal's structure or ground state is in some doubt; see the notes after the results.", "structure": {"cell": {"a": 5.629, "b": 14.522, "c": 5.109, "beta": 92.55}, "sites": [["Li", "4b", 0, 0.0919, 0], ["Li", "4b", 0.1014, 0.3986, 0.8208], ["Li", "4b", 0.1601, 0.2161, 0.8057], ["Mn", "2a", 0.8439, 0, 0.4346], ["Mn", "4b", 0.3305, 0.2963, 0.382], ["Mn", "4b", 0.3486, 0.098, 0.3719], ["O", "2a", 0.1772, 0, 0.1911], ["O", "2a", 0.4823, 0, 0.593], ["O", "4b", 0.1841, 0.1934, 0.1764], ["O", "4b", 0.197, 0.392, 0.1742], ["O", "4b", 0.4416, 0.3807, 0.6486], ["O", "4b", 0.4522, 0.1963, 0.6058]], "relaxed_in": "r²SCAN+U (U = 1.7 eV on Mn)", "starting_structure": "a calculated one from the Materials Project"}, "values": {"filled_shells": {"Mn 3d": {"electrons_per_atom": 5.0, "centre_eV": -4.23, "lower_mark_eV": -6.5, "upper_mark_eV": -1.6}, "O 2p": {"electrons_per_atom": 5.2, "centre_eV": -4.17, "lower_mark_eV": -6.2, "upper_mark_eV": -2.1}}, "shares_within_0.3_eV_of_the_valence_band_top_percent": {"Mn 3d": 51, "O 2p": 45, "the rest": 5}, "shares_within_0.3_eV_of_the_conduction_band_bottom_percent": {"Mn 3d": 54, "O 2p": 39, "the rest": 7}, "shares_of_the_highest_filled_state_percent": {"Mn 3d": 49, "O 2p": 47, "the rest": 4}, "shares_of_the_lowest_empty_state_percent": {"Mn 3d": 54, "O 2p": 34, "the rest": 12}}, "ground_state": {"method": "r²SCAN+U", "program": "our DFT code", "energy_above_hull_meV_per_atom": 58, "magnetic_order": "antiferromagnetic"}, "notes_on_the_results": {"notes": ["The remaining notes are on the crystal's structure and ground state.", "In its magnetic order, a distortion strains the crystal by up to 0.2% and shifts atoms by up to 0.02 Å, which is averaged out in the structure that is given.", "The electrons with a U may settle in several states, and this is the lowest that a search found in this cell."]}, "run_times": {"this_property": ["Our DFT code, r²SCAN+U single point with density of states (42 atoms, 72 k-points, 528-point k-mesh for the density of states, spin-polarised): 8.7 min on 16 vCPUs (Intel Xeon)."]}}